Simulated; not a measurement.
{"material": "amorphous Sb₄₃Ge₂₆Te₃₁", "nominal_atomic_percent": {"Ge": 26.0, "Sb": 43.0, "Te": 31.0}, "how_its_cells_were_made": "A learned potential (a NEP) cooled 6 melts of about 99 atoms (starting temperature 1200 K) at 0.7 K/ps, under 0.3 GPa, and another, PET-MAD, annealed them. VASP, in r²SCAN+rVV10 without spin, then relaxed each glass's atoms and volume at 0 K. The melts were cooled under a load, which was chosen to bring six trial glasses near their measured densities. So fast a quench leaves more disorder than a real glass has, and the composition may really crystallise or unmix.", "cells": 6, "density": {"method": "The volume that VASP's r²SCAN+rVV10 gave after the learned potential's quench.", "known_error": "It was about 4% under the measured density in 32 chalcogenide glasses and films.", "g_per_cm3": 5.84}, "thermal_conductivity": {"method": "Calculated by the harmonic theory of Allen and Feldman, in r²SCAN+rVV10 without spin, by our plane-wave PAW DFT code. That relaxed each cell's atoms again at its volume, to 0.003 eV/Å, and found its force constants by perturbation theory, at 300 eV and Γ. They were interpolated to 4×4×4 wavevectors. The long-ranged forces of the Born charges are left out in every cell, where the filled and empty levels at that k-point, which may be a defect's, lie within 0.5 eV, and the levels there are smeared by 0.05 eV. A mode's diffusivity sums its couplings to the others by the heat flux, and we gave that sum's delta function a Gaussian's standard deviation of 0.3 to 0.33 meV, which is four spacings of the lower half of the modes. The modes have Bose–Einstein statistics, and the structure is frozen at every temperature. Anharmonicity, the long free paths of sound waves, any electrons' heat and a film's interfaces are left out.", "known_error": "It usually reads low, and it failed its check on changes. For about 35 chalcogenide glasses and films at room temperature, it gave a median of about 0.75 of the measured value, and 0.6 to 1.15 for eight in ten. Most bulk selenides read about 0.7, as did Ge₂Sb₂Te₅, the best-measured film, while one laboratory's films and two Te-rich glasses mostly read high. It followed the changes among bulk Ge–Ga–Se glasses, but among like tellurides it did worse than assuming none. Other temperatures are unchecked, and many such glasses soften or crystallise below 600 K.", "numerical_tests": "In tests on about ten chalcogenide cells, another k-point moved the value at 300 K by up to 4%, and the recommended 500 eV by about 1% at most. Leaving out the Born charges' forces lowered it by 2 to 6%. VASP's force constants, with our own sum, gave 7% more in one cell. Twice the atoms moved GeSe₂'s by −1 ± 3%.", "cautions": ["Some of these results are doubtful; see the notes after them."], "at_300_k_w_per_m_k": 0.165, "its_standard_error_over_the_cells": 0.006, "by_cell_at_300_k_w_per_m_k": {"1": 0.167, "2": 0.167, "3": 0.191, "4": 0.156, "5": 0.162, "6": 0.149}, "thermal_diffusivity_at_300_k_mm2_per_s": 0.13, "by_temperature_w_per_m_k": {"100 K": 0.155, "150 K": 0.161, "200 K": 0.164, "250 K": 0.165, "300 K": 0.165, "400 K": 0.166, "500 K": 0.166, "600 K": 0.167}, "notes_on_the_results": {"cautions": ["In cell 3, some interpolated modes away from Γ are imaginary, and are left out.", "In cell 3, halving or doubling the Gaussian changes the value at 300 K by 13%.", "In cell 3, halving or doubling the Gaussian changes the value at 100 K by 15%."]}}, "minimum_thermal_conductivity": {"method": "Cahill and Pohl's formula, for comparison, with the speeds of sound from Voigt's averages of VASP's r²SCAN+rVV10 elastic constants. For those a learned potential proposed how the ions follow a strain.", "known_error": "It reads high. For about 35 chalcogenides, the value at 300 K was a median 1.3 times the measured one, and 1.1 to 2.1 for eight in ten. Such cells' Young's moduli average about 14% under the measured ones, so the speeds are probably a little low.", "longitudinal_and_transverse_speeds_km_per_s": [2.58, 1.42], "at_300_k_w_per_m_k": 0.3, "at_high_temperature_w_per_m_k": 0.3}, "thermodynamics": {"method": "Our harmonic sums over the same r²SCAN+rVV10 modes of our DFT code, at constant volume.", "known_error": "They weren't checked against measurements. They leave out anharmonicity, expansion, the glass transition and the configurational entropy.", "heat_capacity_j_per_g_k": {"100 K": 0.179, "150 K": 0.201, "200 K": 0.211, "250 K": 0.216, "300 K": 0.219, "400 K": 0.221, "500 K": 0.223, "600 K": 0.223}, "vibrational_entropy_at_300_k_j_per_k_and_mole_of_atoms": 46.4, "zero_point_energy_mev_per_atom": 20.3}, "vibrations": {"method": "Our sums over the same harmonic r²SCAN+rVV10 modes and Allen–Feldman diffusivities of our DFT code, with the cells pooled. A participation ratio is 1 where all atoms share a mode's energy equally.", "known_error": "They weren't checked against measurements. In four cells of various glasses, VASP's wavenumbers agreed within about 5 cm⁻¹ (root mean square). So small a cell describes the lowest band poorly, and overstates a localised mode's participation ratio.", "columns": ["per cent of the modes", "their mean diffusivity in mm²/s", "per cent of the conductivity at 300 K", "their mean participation ratio at Γ"], "by_wavenumber_per_cm": {"0 to 20": [2.2, 0.647, 11.4, 0.32], "20 to 40": [10.2, 0.308, 25.0, 0.46], "40 to 60": [15.6, 0.218, 26.9, 0.5], "60 to 80": [15.2, 0.163, 19.5, 0.49], "80 to 100": [8.5, 0.096, 6.4, 0.31], "100 to 120": [6.6, 0.054, 2.8, 0.22], "120 to 140": [8.1, 0.05, 3.1, 0.23], "140 to 160": [10.5, 0.036, 2.9, 0.2], "160 to 180": [7.6, 0.021, 1.2, 0.13], "180 to 200": [5.2, 0.01, 0.4, 0.08], "200 to 220": [5.9, 0.009, 0.4, 0.06], "220 to 240": [2.3, 0.004, 0.1, 0.04], "240 to 260": [1.4, 0.002, 0.0, 0.04], "260 to 280": [0.7, 0.001, 0.0, 0.03], "280 to 300": [0.2, 0.0, 0.0, 0.03]}}, "run_times": ["r²SCAN+rVV10 relaxation, perturbation theory and Allen–Feldman sums in our DFT code, 6 runs (97 to 101 atoms): 880 to 2,565 s each on 16 vCPUs (AMD EPYC)."]}